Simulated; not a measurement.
{"formula": "K2PuTiTe4", "space_group": "P2/m", "property": "effective masses", "method": {"name": "r²SCAN+rVV10 without spin–orbit coupling or phonons, as the bare bands' conductivity masses, averaged over each edge's carriers at 300 K", "program": "The DFT code and BoltzTraP2 26.3.1", "known_error": "We have no test on magnets or on bands as narrow as its electrons', whose masses depend strongly on the functional, and whose real carriers often hop as small polarons."}, "notes": ["A carrier's mass is the harmonic mean over directions.", "The distance to the next band is the least at one k-point, among the states within 0.1 eV of the edge.", "A density-of-states mass is that of one band with both spins which would hold as many carriers.", "The moments are held in their order, which a real crystal may have lost at 300 K. Another order, even of nearly the same energy, can halve or double a heavy mass.", "Values are capped at 50 mₑ. A heavier mass is only rough, and the interpolation's noise can make it far too light.", "In reality an actinide's 5f bands are much changed by spin–orbit coupling and by correlation, which are left out, so the figures for any edge that is made of them are only a rough guide.", "Coordinates of k are in the reciprocal axes of the conventional cell.", "The remaining notes are on the crystal's structure and ground state.", "A partly filled 5f shell has several states in r²SCAN, and a calculation can end in one that is up to 0.1 eV per atom above the lowest, with another gap and another ranking of the magnetic orders.", "r²SCAN+rVV10 can choose the wrong magnetic order, or give one to a crystal that really has none."], "caution": "Some of these results are doubtful; see the notes after them.", "structure": {"cell": {"a": 7.597, "b": 4.413, "c": 8.394, "beta": 107.45}, "sites": [["K", "1a", 0, 0, 0], ["K", "1e", 0.5, 0.5, 0], ["Pu", "1f", 0, 0.5, 0.5], ["Ti", "1g", 0.5, 0, 0.5], ["Te", "2m", 0.2592, 0, 0.7074], ["Te", "2n", 0.2873, 0.5, 0.3034]], "relaxed_in": "r²SCAN+rVV10", "starting_structure": "a calculated one from the Alexandria database"}, "values": {"electron_mass_mₑ": 4.9, "electron_masses_by_direction_mₑ": {"along b": 3.2, "along a": 3.6, "normal to the ab plane": "over 50"}, "electron_density_of_states_mass_mₑ": 4.6, "effective_density_of_conduction_states_at_300_K_per_cm3": 2.4e+20, "conduction_bottom_at": "zone-boundary point k = (0, 0.5, 0.5)", "distance_to_the_next_conduction_band_of_its_spin_eV": 0.01, "distance_to_the_conduction_bottom_of_the_other_spin_eV": 0.6, "hole_mass_mₑ": 0.34, "hole_masses_by_direction_mₑ": {"along a": 0.17, "along b": 0.38, "normal to the ab plane": 2.8}, "hole_density_of_states_mass_mₑ": 0.31, "effective_density_of_valence_states_at_300_K_per_cm3": 4.3e+18, "valence_top_at": "Γ", "distance_to_the_next_valence_band_of_its_spin_eV": 0.38, "distance_to_the_valence_top_of_the_other_spin_eV": 0.66}, "ground_state": {"method": "r²SCAN+rVV10", "program": "dft", "energy_above_hull_meV_per_atom": 29, "magnetic_order": "ferromagnetic", "kind_of_order_is_decided_in_this_method": false}, "notes_on_the_results": {"notes": ["Spin–orbit coupling, which is left out, takes much of r²SCAN+rVV10's gap, so the real masses may be far from these, and even several times lighter.", "Electrons, whose edge lies at the zone-boundary point k = (0, 0.5, 0.5): 3.22 mₑ along b, 3.61 along a and 51 normal to the ab plane, with a harmonic mean of 4.94. Their density-of-states mass, that of one band with both spins which would hold as many carriers as all their valleys do, is 4.57 mₑ. At the edge's own wavevector, the next band of its spin lies 0.22 eV higher. Among the states within 0.1 eV of the edge, that vertical distance falls to about 0.01 eV. The other spin's edge lies about 0.60 eV higher.", "HSE06 puts the conduction bottom at zone-boundary point k = (0.5, 0.5, −0.5), so the electrons' masses may differ from these.", "The gap of these bands, 0.18 eV, is well under HSE06's, 0.92, so a light band's mass is probably too light.", "The real crystal may be a metal, without these band edges.", "The remaining notes are on the crystal's structure and ground state.", "The ground state's moments on plutonium are the spins alone, without the orbital moments that spin–orbit coupling brings. The real moments on plutonium, and their order, may be quite different, or they may vanish.", "The magnetic order is undecided, since an order that lay near or below parallel spins in rougher runs has no final run on this structure.", "The gap depends on the magnetic order: on the k-points of the final runs in r²SCAN+rVV10, an order with opposed spins at +9.1 meV per Pu or Ti atom has a gap about 0.3 eV wider than the given order's.", "Calculated moments can open a gap as narrow as this crystal's in one that is really a metal, as r²SCAN's do in TaSe₂, though a real gap may also be wider."]}, "run_times": {"this_property": ["r²SCAN+rVV10 single point with band energies, 5 runs (8 atoms, 140 k-points, spin-polarised): from 9.0 min (bands at 275 k-points) to 17 min (bands at 320 k-points) on 16 vCPUs (Intel Xeon), summing to 63 min.", "BoltzTraP2, band interpolation and Boltzmann transport (8 atoms, 6 bands, 648 irreducible k-points): 9 s on 4 vCPUs (Intel Xeon).", "Together these used 17 vCPU-hours."]}}